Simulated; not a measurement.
{"property": "adsorption energy", "adsorbate": "SiHCl3", "adsorbate_name": "trichlorosilane", "adsorbate_formula": "HCl3Si", "surface": "bare CoSi₂(111), ending in a Si–Co–Si trilayer", "series": ["Adsorption of the chlorosilanes on bare CoSi₂(111), ending in a Si–Co–Si trilayer, changing the number of Cl", "Adsorption of SiHCl3 on bare silicides and aluminides, changing the compound"], "definition": "The energy of the slab with one adsorbate, less those of the relaxed clean slab and the free adsorbate, so that a negative one means binding. It has no zero-point, thermal or spin–orbit term.", "method": "Plane-wave PAW DFT in our DFT code, with a dipole correction and Gaussian smearing of 0.2 eV, extrapolated to none. r²SCAN+rVV10 relaxed the slabs at a cutoff of 570 eV with a shifted 3×3 mesh. rev-vdW-DF2 and vdW-DF2 each relaxed the lowest structure and its references again, with no search of its own (so a looser form may be lower in it) and with the slab scaled to its own lattice, at 510 eV (570 for vdW-DF2). VASP 6.6.1 repeated the main single points at 600 eV, from two starts of the spins and with a free moment. Its slabs had real-space projectors, and each of their starts began with a rough run in RPBE. The free adsorbate is in a box, at Γ with 0.01 eV of smearing. Our DFT code's cutoffs are the middle of a smooth edge, and its single points have its search for lower electronic states. The slab's runs have no spin.", "slab": "The slab was cut from the bulk crystal, with 3 Si–Co–Si trilayers. The lowest is held at the bulk's places. Its cell has 54 Si and 27 Co, and one adsorbate on one side, which is 0.91 per nm².", "search": "The learned potential PET-MAD with D3 and another learned potential proposed poses from 208 starts and 48 further moves. DFT took a few steps in 10 trials, and went on to relax 5. The search was for the whole molecule, and didn't look for its reactions, whose products may lie much lower. Starts were put in contact, so a barrier may lie between the gas and a structure here.", "known_errors": "This sort of face wasn't checked against measurements. On others r²SCAN+rVV10 mostly bound small adsorbates too strongly, with mean errors of 23% for atoms, radicals and CO on bare metals, 31% for other molecules there and 41% on bare conducting compounds. Against the RPA on its own structures, on Cu, Ru, Mo and TiN, r²SCAN+rVV10 bound molecules more strongly by 0.42 eV on average (44%, in 38 cases), and atoms and radicals by 0.45 eV (12%, in 17). rev-vdW-DF2 did so by 21% and 13%. In 70 random cases, two searches that were at least as thorough as this one differed by over 0.05 eV in five (by up to 1.2 eV, or about 50%), and in a sixth only one of them found a minimum with the molecule whole. So a lower structure is missed in a few per cent or more. In 25 cases, 1.3 to 2 times the area moved the energy by 0.02 eV on average (1%), and 0.19 at most. On ten metallic faces two more held layers moved CO's and O's energies by 0.06 eV on average (2%), and by 0.13 at most.", "adsorption_energy_eV": {"r²SCAN+rVV10": -0.4, "rev-vdW-DF2": -0.37, "vdW-DF2": -0.37, "r²SCAN+rVV10 in VASP": -0.41}, "agreement": "The 3 functionals agree on the sign. They span 0.03 eV, or 8% of r²SCAN+rVV10's value.", "lower_product_from_another_start": {"about": "So in r²SCAN+rVV10 the whole adsorbate is at best metastable. The barrier to this wasn't calculated and may be high, and other products may lie lower.", "binding": "It is split into Cl2Si (bonded to the surface's Co and Si), H (bonded to the surface's Si) and Cl (bonded to the surface's Co and Si). Within the adsorbate 1 Si–H and 1 Si–Cl bonds opened.", "energy_from_the_same_zero_eV": {"r²SCAN+rVV10": -1.45, "rev-vdW-DF2": -1.12, "vdW-DF2": -0.1}}, "in_r²SCAN+rVV10": {"geometry": {"about": "A bond here is a distance within 0.4 Å of the sum of two covalent radii, or 0.3 Å with H.", "binding": "No atom of it is within bonding distance of the surface, and it has no ordinary hydrogen bond.", "pair_that_comes_nearest_to_a_bond_ang": {"adsorbate Cl to surface Si": 3.86}, "height_of_its_lowest_Cl_over_the_outermost_Si_ang": 3.3, "its_most_changed_bonds_free_and_adsorbed_ang": {"Si–Cl": [[2.03, 2.032], [2.03, 2.032], [2.03, 2.031]], "Si–H": [[1.466, 1.466]]}, "largest_move_in_the_slab_but_for_H_ang": {"Co": 0.03}, "shortest_distance_to_its_periodic_images_ang": 7.94}, "parts_of_the_energy_eV": {"straining_the_slab": 0.0, "straining_the_adsorbate": 0.0, "joining_the_two_in_those_shapes": -0.4}, "rVV10's_term_within_the_whole_eV": -0.3, "bader_charges_e": {"net_on_the_adsorbate's_atoms": -0.04}, "dipole_of_the_free_adsorbate_debye": 0.76, "work_function_clean_and_covered_eV": [5.33, 4.99], "vibrations": {"about": "Harmonic and unscaled. The slab is fixed. Modes against the surface are rough, and those under 100 cm⁻¹ aren't listed.", "free_per_cm": [2303, 805, 803, 595, 593, 489, 250, 173, 173], "adsorbed_per_cm": [2300, 798, 797, 585, 585, 486, 247, 171, 171], "change_of_zero_point_energy_on_adsorption_eV": 0.01}, "other_relaxed_structures": [{"binding": "No atom of it is within bonding distance of the surface, and it has no ordinary hydrogen bond.", "energy_from_the_same_zero_eV": -0.36}], "structure": {"about": "In Å, from the slab's nearest atom, with z along the outward normal.", "cell_ang": [[11.259, 0.0, 0.0], [-5.629, 9.75, 0.0], [0.0, 0.0, 29.0]], "adsorbate": ["Si -1.80 1.10 4.00", "H -1.79 1.10 5.46", "Cl -0.15 2.07 3.32", "Cl -3.47 2.05 3.34", "Cl -1.79 -0.81 3.32"], "nearest_atoms_of_the_slab": ["Si 0.00 0.00 0.00", "Si -1.88 3.25 0.00", "Si -3.75 0.00 0.00", "Si 1.88 3.25 0.02", "Si -1.88 -3.25 0.02", "Si -5.63 3.25 0.02", "Co -1.87 1.08 -0.67", "Co 0.00 -2.17 -0.64", "Co 0.00 4.33 -0.64", "Co 1.88 1.08 -0.64"]}}, "as_the_other_functionals_relaxed_it": {"rev-vdW-DF2": {"lattice_longer_by_percent": 0.8, "distance_from_its_Cl_to_Si_ang": 3.91}, "vdW-DF2": {"lattice_longer_by_percent": 3.1, "distance_from_its_Cl_to_Si_ang": 4.05}}, "orbital_levels_from_the_vacuum_eV": {"about": "An empty level within 1.2 eV of the vacuum is left out.", "r²SCAN+rVV10": {"free_adsorbate": {"highest_filled": -8.33}}}, "runs_below": "They are those on the slab with its adsorbate, and any that ran out of memory. The references' had like inputs, and are left out with their warnings. The first steps were stopped after six on purpose, which our DFT code can call a failure.", "run_times": ["relaxations with a learned potential, and not DFT (86 atoms): 21 s on one shared H100.", "search for poses with the learned potential PET-MAD-S 1.6.0 and D3 (86 atoms): 1,410 s on 16 vCPUs (AMD EPYC).", "r²SCAN+rVV10 first steps from several poses in our DFT code, 3 runs (86 atoms): 490 to 1,067 s each on 8 vCPUs (AMD EPYC).", "r²SCAN+rVV10 relaxation in our DFT code, 5 runs (86 atoms): 125 to 561 s each on 8 vCPUs (AMD EPYC, Intel Xeon).", "r²SCAN+rVV10 forces at displaced structures, for vibrations, in our DFT code (86 atoms): 2,754 s on 8 vCPUs (AMD EPYC).", "r²SCAN+rVV10 single point in our DFT code, 5 runs (86 atoms): 404 to 1,082 s each on 8 vCPUs (Intel Xeon).", "rev-vdW-DF2 relaxation in our DFT code, 2 runs (86 atoms): 134 to 165 s each on 8 vCPUs (AMD EPYC).", "rev-vdW-DF2 single point in our DFT code, 2 runs (86 atoms): 74 to 80 s each on 8 vCPUs (AMD EPYC).", "vdW-DF2 relaxation in our DFT code, 2 runs (86 atoms): 224 to 312 s each on 8 vCPUs (AMD EPYC).", "vdW-DF2 single point in our DFT code, 2 runs (86 atoms): 115 to 291 s each on 8 vCPUs (AMD EPYC, Intel Xeon)."]}